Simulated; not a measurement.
{"film": "amorphous In–Ga oxide (In:Ga = 1:1)", "defect": "one H in an oxygen vacancy", "method": "Plane-wave PAW DFT in VASP 6.6.1, with the potentials In_d, Ga_d_GW, Zn, O and H, at 450 eV, in a periodic amorphous cell of about 72 metal atoms, made self-consistent at the one k-point (¼, ¼, ¼). Each run begins with a rough one in PBEsol, which in a charged cell gives a BRMIX warning, as it starts from neutral atoms. Every run is a single point at a structure that r²SCAN relaxed in our DFT code, in a cell that a learned potential had quenched. A defect's structure is a minimum from a search about one site. It needn't be the lowest there, nor its charge the stable one. The cell has one defect for about 100 O, and a uniform background cancels any charge. Its O are matched to the perfect film's by the least movement, which also names any vacant site, and a distance from the defect is from the nearest of that site and its H. r²SCAN and LAK are meta-GGAs, and HSE06 is a screened hybrid. A quadrupole coupling, as NMR sees it, is C_Q = eQV_zz/h, where V_zz is the largest principal value in size of the electric field gradient at the nucleus, with the atoms at rest and no spin. η is that tensor's asymmetry, from 0 to 1, and near 1 the sign of C_Q means little. Q is 2.85783 for ²H, −25.58 for ¹⁷O, 772 for ¹¹⁵In, 107 for ⁷¹Ga and 122 for ⁶⁷Zn, in mb (Pyykkö, Mol. Phys. 116, 1328, 2018), the last good to 8%. The cores are frozen, so their polarisation is left out. The atoms described are any H, any hydroxyl's O, the nearest metal to any H on metal and, where electrons are trapped, the nearby metal or pair of metals whose spheres gain most s electrons in r²SCAN. Beside an H, those must also match the metals that hold the electrons in our DFT code. If that leaves no O or no metal, the most changed one is added, which is that within 4 Å whose 1s level the defect moves most, up or down. In, Ga and Zn count as bonded to O within 2.65, 2.35 and 2.5 Å, and to H within 2.45, 2.2 and 2.25, and H to O within 1.3.", "film's_making": "The film is modelled by 8 cubic, periodic and stoichiometric cells of 180 atoms, with no surface and no hydrogen of their own. A learned potential cooled each from a melt, at 10 K/ps from 1,900 to 700 K, at no pressure. r²SCAN relaxed the cells to zero pressure, though a cube keeps a shear stress of about 1 GPa, and aged them: it put a vacancy (neutral, and +2) or a proton at each O, or a hydride beside each metal atom, relaxed, undid that and relaxed again, and kept any form that was over 0.04 eV lower with no O–O or metal–metal bond. A wider search can still find lower ones. A sputtered or ALD film isn't made so, and its structure may differ.", "known_errors": "Against PySCF's r²SCAN with all electrons in 11 small molecules, the gradients at In, Ga and Zn were on average 10 to 12% too small with the usual potentials, and 2 to 4% with semicore ones, which free the next s and p shells. With either they were about 4% too small at O, and 3% too large at H. In four cells of amorphous InGaZnO₄, semicore potentials raised In's by 10%, Ga's by 9% and Zn's by 4%. No value here is corrected for that. In five defects' cells with the usual potentials, a cutoff of 600 eV or four k-points moved an element's in r²SCAN by under 1% on average. No larger cell was tried, and no second code has repeated a film.", "lab_check": "Against seven measured couplings of Zn, Ga and O in crystalline oxides and hydroxides, r²SCAN's median miss was 20%, which misses our bar of 15%, LAK's 20% and HSE06's 18%. r²SCAN's were 20 to 26% too small at three Ga, 43% at the one Zn, and up to 17% too large at three O. With semicore potentials, which we tried afterwards, its median miss was 18%. We found none at In or H, or in a film.", "series": "Quadrupole couplings: single H atoms in oxygen vacancies in amorphous In–Ga oxide (In:Ga = 1:1)", "cell": {"name": "cell 7, site 87, from a later search", "atoms_with_no_defect": "In36 Ga36 O108", "side_Å": 13.26, "film's_density_g/cm³": 6.02}, "charge": "−1", "hydrogen_is": "H on metal", "metals_about_the_vacant_site_in_the_perfect_film": "InGa2", "atoms_within_4_Å_of_the_defect_or_described_below,_by_their_numbers_in_this_cell,_xyz_in_Å": "the vacant site: 1.98 0.80 -0.16; H 179: 0.00 0.00 0.00; Ga 49: 3.29 0.63 0.41; Ga 43: -1.34 0.70 -0.71; In 10: 1.47 -0.30 -1.36; O 107: -0.48 0.13 -2.29; O 121: -1.64 1.16 1.24; O 76: 0.55 -0.86 2.22; O 97: 3.47 2.43 0.99; Ga 67: -0.23 0.86 2.37; Ga 48: 1.85 3.22 0.60; O 155: 0.69 2.94 -0.81; O 138: 3.19 -0.16 2.14; O 146: 0.86 -2.41 -1.08; O 140: -2.78 -0.53 -0.72; O 98: 0.85 2.45 2.07; O 91: 5.07 0.52 -0.43; O 95: 3.46 3.15 -1.69; In 1: -1.12 -2.85 -1.27; O 157: 1.84 0.98 -3.47; Ga 46: -0.64 -2.36 2.27; O 111: 3.11 -1.31 -2.51; O 135: 3.17 -2.33 0.51; In 26: 1.72 3.00 -2.80; O 123: -2.36 2.25 -1.16; Ga 66: 2.27 -1.81 2.12; In 11: -3.22 -0.19 1.36; O 83: -1.59 -3.19 0.76; O 73: -2.30 -1.45 2.64", "about_this_form": ["This form is a minimum in r²SCAN, but not in HSE06. Relaxing it in HSE06 in our DFT code led to another structure, with a move of 1.7 Å and a formation energy about 0.5 eV lower. All values here, HSE06's included, are at r²SCAN's structure.", "A wider search in r²SCAN has since found a lower form at this site and charge.", "Its H is bonded as at charge +1, and metals nearby trap the two further electrons. Except in Ga-rich films with no In, such forms nearly always lie over their site's form at +1 in HSE06, even with the Fermi level at the conduction edge."], "nuclei": [{"nucleus": "²H of atom 179", "is": "an H on metal", "neighbours_(and_how_many_O_each_metal_has)": "Ga at 1.67 Å (4 O), In at 2.03 Å (4 O); nearest O at 2.35 and 2.36 Å", "C_Q_MHz": {"r²SCAN": 0.044, "LAK": 0.046, "HSE06": 0.046}, "η": {"r²SCAN": 0.73, "LAK": 0.74, "HSE06": 0.69}}, {"nucleus": "¹⁷O of atom 107", "is": "the most changed O within 4 Å", "neighbours_(and_how_many_O_each_metal_has)": "Ga at 1.88 Å (4 O), In at 2.09 Å (6 O), In at 2.21 Å (4 O)", "from_the_defect_Å": 2.35, "in_the_perfect_film": "Ga at 1.80 Å (4 O), In at 2.08 Å (5 O), In at 2.24 Å (6 O)", "moved_from_there_Å": 0.12, "in_the_perfect_film_in_r²SCAN": {"C_Q_MHz": 4.75, "η": 0.21}, "C_Q_MHz": {"r²SCAN": 3.0, "LAK": 2.73, "HSE06": 3.24}, "η": {"r²SCAN": 0.03, "LAK": 0.12, "HSE06": 0.02}}, {"nucleus": "⁷¹Ga of atom 43", "is": "the nearest metal to an H on metal", "neighbours": "O at 1.88, 1.90, 1.91 and 2.03 Å; H at 1.67 Å; nearest metal In at 2.94 Å", "from_the_defect_Å": 1.67, "in_the_perfect_film": "O at 1.80, 1.84, 1.85 and 1.87 Å; nearest metal In at 2.93 Å", "moved_from_there_Å": 0.35, "in_the_perfect_film_in_r²SCAN": {"C_Q_MHz": -19.2, "η": 0.66}, "C_Q_MHz": {"r²SCAN": 19.0, "LAK": 19.3, "HSE06": 19.5}, "η": {"r²SCAN": 0.51, "LAK": 0.5, "HSE06": 0.52}}, {"nucleus": "⁷¹Ga of atom 49", "is": "a metal with a share of the trapped electrons", "neighbours": "O at 1.90, 1.90 and 1.97 Å; nearest metal In at 2.71 Å", "from_the_defect_Å": 1.44, "in_the_perfect_film": "O at 1.82, 1.83, 1.86 and 1.88 Å; nearest metal Ga at 2.78 Å", "moved_from_there_Å": 0.41, "s_electrons_gained_in_r²SCAN": 0.1, "in_the_perfect_film_in_r²SCAN": {"C_Q_MHz": 10.4, "η": 0.44}, "C_Q_MHz": {"r²SCAN": -19.8, "LAK": -21.8, "HSE06": -20.5}, "η": {"r²SCAN": 0.59, "LAK": 0.54, "HSE06": 0.6}}, {"nucleus": "¹¹⁵In of atom 10", "is": "a metal with a share of the trapped electrons", "neighbours": "O at 2.21, 2.21, 2.24 and 2.50 Å; H at 2.03 Å; nearest metal Ga at 2.71 Å", "from_the_defect_Å": 1.71, "in_the_perfect_film": "O at 2.03, 2.08, 2.11, 2.13 and 2.32 Å; nearest metal Ga at 3.02 Å", "moved_from_there_Å": 0.33, "s_electrons_gained_in_r²SCAN": 0.09, "in_the_perfect_film_in_r²SCAN": {"C_Q_MHz": 166, "η": 0.23}, "C_Q_MHz": {"r²SCAN": -246, "LAK": -260, "HSE06": -265}, "η": {"r²SCAN": 0.8, "LAK": 0.76, "HSE06": 0.77}}], "other_atoms_within_4_Å": {"columns": "the atom (and its neighbours), its distance from the defect in Å, C_Q in MHz in the perfect film in r²SCAN, the same here in r²SCAN, LAK and HSE06, and η here in r²SCAN", "rows": ["O 121 (InGa2) 2.36 5.24 4.19 3.88 4.36 0.81", "O 76 (Ga3) 2.45 5.06 5.24 4.98 5.43 0.47", "O 97 (InGa2) 2.49 4.94 5.91 5.57 6.11 0.19", "Ga 67 (4 O) 2.53 15.5 -17.1 -17.1 -17.7 0.44", "Ga 48 (4 O, was 5 O) 2.53 -28.0 29.0 29.0 29.5 0.68", "O 155 (In2Ga) 2.58 4.77 4.47 4.17 4.69 0.52", "O 138 (InGa2) 2.77 5.57 5.79 5.42 6.01 0.28", "O 146 (In2Ga) 2.77 6.48 6.36 5.94 6.62 0.59", "O 140 (InGa2) 2.92 3.72 -3.65 -3.47 3.83 0.99", "O 98 (Ga3) 2.99 6.02 6.40 6.02 6.60 0.61", "O 91 (In3Ga) 3.11 -2.29 -1.33 -1.26 -1.31 0.93", "O 95 (In2Ga) 3.17 3.69 5.04 4.75 5.24 0.31", "In 1 (4 O) 3.32 -322 -351 -349 -376 0.45", "O 157 (In3Ga) 3.32 -2.97 -3.74 -3.50 -3.92 0.43", "Ga 46 (5 O) 3.34 8.3 -7.7 -7.6 -8.0 0.83", "O 111 (In3Ga) 3.36 2.02 1.70 1.62 1.74 0.78", "O 135 (InGa2) 3.41 2.53 2.95 2.76 3.07 0.56", "In 26 (5 O) 3.45 240 -230 -228 -243 0.89", "O 123 (InGa2) 3.46 5.95 6.34 5.91 6.59 0.59", "Ga 66 (5 O) 3.48 19.8 24.5 24.6 25.3 0.72", "In 11 (5 O) 3.50 -169 122 119 127 0.54", "O 83 (InGa2) 3.65 6.15 6.29 5.88 6.52 0.34", "O 73 (In2Ga) 3.79 5.06 4.88 4.51 5.13 0.40"]}, "run_times": ["r²SCAN ground state, with core levels and field gradients, in VASP, 2 runs (180 atoms): 663 to 1,177 s each on 16 vCPUs (AMD EPYC).", "LAK ground state, with core levels and field gradients, in VASP (180 atoms): 1,159 s on 16 vCPUs (Intel Xeon).", "HSE06 ground state, with core levels and field gradients, in VASP (180 atoms): 3,411 s on 16 vCPUs (AMD EPYC)."]}